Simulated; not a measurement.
{"series": "N, at the vacancy that S7 leaves in a stack of amorphous HfO₂ on monolayer MoS₂, and in stacks of the same bonding, by the sheet's metal", "what_changes": "the sheet's metal", "about": "These values are gathered from the members' own records, and the series may have further members that aren't given here. A pair of members is compared in the methods that have both. The methods disagree on it if two put it in opposite orders, each by more than any stated margin, and it's otherwise too close to tell if one is within that margin. Signs are counted likewise. A percentage is null where the mean size is within the margin. Agreement between methods doesn't show that they're right.", "quantities": [{"quantity": "the binding energy against the free atoms or radicals, in eV, with the Fermi level at mid-gap in the material that each member names", "methods_and_checks": [{"for": ["Mo: a vacancy of S, with monolayer MoS₂"], "about": "Plane-wave PAW DFT, with waves that fade out about a cutoff of 510 eV and end at 561, the one k-point (¼, ¼, ¼) and 0.01 eV of Gaussian smearing. The meta-GGA r²SCAN and the screened hybrid HSE06 each relaxed all the atoms, at a fixed lattice. In this stack r²SCAN has rVV10 and HSE06 has D3(BJ), and the others have no dispersion. In the model that corrects for periodic images, the sheet has its bulk crystal's permittivities over one layer's spacing, and a further 0.6 Å of vacuum, with smoothed edges, parts it from the insulator on each side. That width was fitted to the far atoms' potentials in 58 charged states of such stacks with glasses, and in five with h-BN. The learned potential PET-MAD proposed the forms. Each defect is in its lowest held charge, and a group such as OH is whole unless a note says otherwise. A layer's band edges are calculated apart, in the same functional on a k-mesh, and lined up by the potential at its inner atoms. They are the bulk material's, and lack a thin layer's confinement, though a monolayer's are those of the lone sheet. A crystal's have r²SCAN's shift from spin–orbit coupling, which nothing else has, and a glass's lie in the tails of its bands. Against 10 measured activation energies of H₂'s reaction with dangling bonds and of the H's loss, with zero-point terms, HSE06 was 0.35 eV off on average (16% of their size). That missed our marks, but beat predicting no change between like cases. The others' mean misses were: HISS 0.36 eV (17%), r²SCAN 0.39 eV (18%). At the Si and Ge of a channel, its barriers counted from H₂ in the gas were on average 0.33 eV too low (21%), and its energies to free an H atom 0.48 eV too high (18%). Some of the measured barriers count from H₂ dissolved in the oxide, which could move that first error by 0.1 eV (6%) either way. Those are all in Si, SiGe, SiC or SiO₂, and no other material's, passivant's or step's energy was checked. r²SCAN's anharmonic X–H stretches were on average 2.6% from 12 measured ones, some of them on free surfaces. That failed our check, as it did no better between like cases than predicting no change. Against 10 measured levels of dangling bonds at Si and SiC under SiO₂, HSE06 was 0.58 eV off on average (28% of the gap). That failed our check, as it did no better between like cases than predicting no change. On Si its +1/0 levels were on average 0.31 eV too low (28%), and its 0/−1 levels 0.13 eV too high (12%). On SiC those of a C adatom over a second-layer C, which may not be the measured centre, were 2.01 eV too high (62%). Against 46 measured levels of main-group defects in bulk crystals, placed in the middle of such stacks' channels, HSE06 gave a value for 43, and was 0.13 eV off on average (7% of the gap). That missed our marks, but beat predicting no change between like cases. Against 24 measured levels of transition metals placed likewise, HSE06 was 0.18 eV off on average (13% of the gap). That passed our check. Against 9 measured levels in insulators, which are less surely assigned, HSE06 gave a value for 7, and was 0.54 eV off on average (8% of the insulator's calculated gap), mostly too low. That missed our marks, but beat predicting no change between like cases. Against 36 measured valence offsets at insulators, HSE06 was 0.73 eV off on average (36% of their size), mostly too low. That missed our marks, but beat predicting no change between like cases. HSE06's isotropic hyperfine couplings were a median of 22% from 9 measured ones. That missed our marks, but beat predicting no change between like cases."}, {"for": ["W: a vacancy of S, with monolayer WS₂"], "about": "Plane-wave PAW DFT, with waves that fade out about a cutoff of 510 eV and end at 561, the one k-point (¼, ¼, ¼) and 0.01 eV of Gaussian smearing. The meta-GGA r²SCAN and the screened hybrid HSE06 each relaxed all the atoms, at a fixed lattice. In this stack r²SCAN has rVV10 and HSE06 has D3(BJ), and the others have no dispersion. In the model that corrects for periodic images, the sheet has its bulk crystal's permittivities over one layer's spacing, and a further 0.6 Å of vacuum, with smoothed edges, parts it from the insulator on each side. That width was fitted to the far atoms' potentials in 58 charged states of such stacks with glasses, and in five with h-BN. The learned potential PET-MAD proposed the forms. Each defect is in its lowest held charge, and a group such as OH is whole unless a note says otherwise. A layer's band edges are calculated apart, in the same functional on a k-mesh, and lined up by the potential at its inner atoms. They are the bulk material's, and lack a thin layer's confinement, though a monolayer's are those of the lone sheet. A crystal's have r²SCAN's shift from spin–orbit coupling, which nothing else has, and a glass's lie in the tails of its bands. Against 10 measured activation energies of H₂'s reaction with dangling bonds and of the H's loss, with zero-point terms, HSE06 was 0.35 eV off on average (16% of their size). That missed our marks, but beat predicting no change between like cases. The others' mean misses were: HISS 0.36 eV (17%), r²SCAN 0.39 eV (18%). At the Si and Ge of a channel, its barriers counted from H₂ in the gas were on average 0.33 eV too low (21%), and its energies to free an H atom 0.48 eV too high (18%). Some of the measured barriers count from H₂ dissolved in the oxide, which could move that first error by 0.1 eV (6%) either way. Those are all in Si, SiGe, SiC or SiO₂, and no other material's, passivant's or step's energy was checked. r²SCAN's anharmonic X–H stretches were on average 2.6% from 12 measured ones, some of them on free surfaces. That failed our check, as it did no better between like cases than predicting no change. Against 10 measured levels of dangling bonds at Si and SiC under SiO₂, HSE06 was 0.58 eV off on average (28% of the gap). That failed our check, as it did no better between like cases than predicting no change. On Si its +1/0 levels were on average 0.31 eV too low (28%), and its 0/−1 levels 0.13 eV too high (12%). On SiC those of a C adatom over a second-layer C, which may not be the measured centre, were 2.01 eV too high (62%). Against 46 measured levels of main-group defects in bulk crystals, placed in the middle of such stacks' channels, HSE06 gave a value for 43, and was 0.13 eV off on average (7% of the gap). That missed our marks, but beat predicting no change between like cases. Against 24 measured levels of transition metals placed likewise, HSE06 was 0.18 eV off on average (13% of the gap). That passed our check. Against 9 measured levels in insulators, which are less surely assigned, HSE06 gave a value for 7, and was 0.54 eV off on average (8% of the insulator's calculated gap), mostly too low. That missed our marks, but beat predicting no change between like cases. Against 36 measured valence offsets at insulators, HSE06 was 0.73 eV off on average (36% of their size), mostly too low. That missed our marks, but beat predicting no change between like cases. HSE06's isotropic hyperfine couplings were a median of 22% from 9 measured ones. That missed our marks, but beat predicting no change between like cases."}], "members": [{"member": "Mo: a vacancy of S, with monolayer MoS₂", "note": "At mid-gap HSE06 has the charge 0 when bare, and −1 with the passivant. Bare: In r²SCAN charge −1 lies 0.12 eV lower, by its relaxation alone, once the defect has moved to a site nearby, which isn't counted here.", "HSE06": 6.06, "HISS": 5.58, "r²SCAN": 6.1}, {"member": "W: a vacancy of S, with monolayer WS₂", "note": "At mid-gap HSE06 has the charge 0 when bare, and −1 with the passivant.", "HSE06": 6.69, "HISS": 6.27, "r²SCAN": 6.68}], "agreement": {"margin": 0.05, "all methods": {"on_each_member's_sign": {"agree": 2, "disagree": 0}, "on_each_pair's_order": {"agree": 1, "disagree": 0}}, "HISS against HSE06": {"on_each_member's_sign": {"agree": 2, "disagree": 0}, "on_each_pair's_order": {"agree": 1, "disagree": 0}, "mean_difference": -0.45, "mean_absolute_difference_as_percent_of_the_mean_size": 7.1, "mean_absolute_difference_in_changes_between_members_as_percent_of_their_mean_size": 9.5}, "r²SCAN against HSE06": {"on_each_member's_sign": {"agree": 2, "disagree": 0}, "on_each_pair's_order": {"agree": 1, "disagree": 0}, "mean_difference": 0.015, "mean_absolute_difference_as_percent_of_the_mean_size": 0.4, "mean_absolute_difference_in_changes_between_members_as_percent_of_their_mean_size": 7.9}}}, {"quantity": "the energy that passivation takes up, in eV, with atoms exchanged with their elements and the Fermi level at mid-gap in the material that each member names", "methods_and_checks": [{"for": ["Mo: a vacancy of S, with monolayer MoS₂"], "about": "Plane-wave PAW DFT, with waves that fade out about a cutoff of 510 eV and end at 561, the one k-point (¼, ¼, ¼) and 0.01 eV of Gaussian smearing. The meta-GGA r²SCAN and the screened hybrid HSE06 each relaxed all the atoms, at a fixed lattice. In this stack r²SCAN has rVV10 and HSE06 has D3(BJ), and the others have no dispersion. In the model that corrects for periodic images, the sheet has its bulk crystal's permittivities over one layer's spacing, and a further 0.6 Å of vacuum, with smoothed edges, parts it from the insulator on each side. That width was fitted to the far atoms' potentials in 58 charged states of such stacks with glasses, and in five with h-BN. The learned potential PET-MAD proposed the forms. Each defect is in its lowest held charge, and a group such as OH is whole unless a note says otherwise. A layer's band edges are calculated apart, in the same functional on a k-mesh, and lined up by the potential at its inner atoms. They are the bulk material's, and lack a thin layer's confinement, though a monolayer's are those of the lone sheet. A crystal's have r²SCAN's shift from spin–orbit coupling, which nothing else has, and a glass's lie in the tails of its bands. Against 10 measured activation energies of H₂'s reaction with dangling bonds and of the H's loss, with zero-point terms, HSE06 was 0.35 eV off on average (16% of their size). That missed our marks, but beat predicting no change between like cases. The others' mean misses were: HISS 0.36 eV (17%), r²SCAN 0.39 eV (18%). At the Si and Ge of a channel, its barriers counted from H₂ in the gas were on average 0.33 eV too low (21%), and its energies to free an H atom 0.48 eV too high (18%). Some of the measured barriers count from H₂ dissolved in the oxide, which could move that first error by 0.1 eV (6%) either way. Those are all in Si, SiGe, SiC or SiO₂, and no other material's, passivant's or step's energy was checked. r²SCAN's anharmonic X–H stretches were on average 2.6% from 12 measured ones, some of them on free surfaces. That failed our check, as it did no better between like cases than predicting no change. Against 10 measured levels of dangling bonds at Si and SiC under SiO₂, HSE06 was 0.58 eV off on average (28% of the gap). That failed our check, as it did no better between like cases than predicting no change. On Si its +1/0 levels were on average 0.31 eV too low (28%), and its 0/−1 levels 0.13 eV too high (12%). On SiC those of a C adatom over a second-layer C, which may not be the measured centre, were 2.01 eV too high (62%). Against 46 measured levels of main-group defects in bulk crystals, placed in the middle of such stacks' channels, HSE06 gave a value for 43, and was 0.13 eV off on average (7% of the gap). That missed our marks, but beat predicting no change between like cases. Against 24 measured levels of transition metals placed likewise, HSE06 was 0.18 eV off on average (13% of the gap). That passed our check. Against 9 measured levels in insulators, which are less surely assigned, HSE06 gave a value for 7, and was 0.54 eV off on average (8% of the insulator's calculated gap), mostly too low. That missed our marks, but beat predicting no change between like cases. Against 36 measured valence offsets at insulators, HSE06 was 0.73 eV off on average (36% of their size), mostly too low. That missed our marks, but beat predicting no change between like cases. HSE06's isotropic hyperfine couplings were a median of 22% from 9 measured ones. That missed our marks, but beat predicting no change between like cases."}, {"for": ["W: a vacancy of S, with monolayer WS₂"], "about": "Plane-wave PAW DFT, with waves that fade out about a cutoff of 510 eV and end at 561, the one k-point (¼, ¼, ¼) and 0.01 eV of Gaussian smearing. The meta-GGA r²SCAN and the screened hybrid HSE06 each relaxed all the atoms, at a fixed lattice. In this stack r²SCAN has rVV10 and HSE06 has D3(BJ), and the others have no dispersion. In the model that corrects for periodic images, the sheet has its bulk crystal's permittivities over one layer's spacing, and a further 0.6 Å of vacuum, with smoothed edges, parts it from the insulator on each side. That width was fitted to the far atoms' potentials in 58 charged states of such stacks with glasses, and in five with h-BN. The learned potential PET-MAD proposed the forms. Each defect is in its lowest held charge, and a group such as OH is whole unless a note says otherwise. A layer's band edges are calculated apart, in the same functional on a k-mesh, and lined up by the potential at its inner atoms. They are the bulk material's, and lack a thin layer's confinement, though a monolayer's are those of the lone sheet. A crystal's have r²SCAN's shift from spin–orbit coupling, which nothing else has, and a glass's lie in the tails of its bands. Against 10 measured activation energies of H₂'s reaction with dangling bonds and of the H's loss, with zero-point terms, HSE06 was 0.35 eV off on average (16% of their size). That missed our marks, but beat predicting no change between like cases. The others' mean misses were: HISS 0.36 eV (17%), r²SCAN 0.39 eV (18%). At the Si and Ge of a channel, its barriers counted from H₂ in the gas were on average 0.33 eV too low (21%), and its energies to free an H atom 0.48 eV too high (18%). Some of the measured barriers count from H₂ dissolved in the oxide, which could move that first error by 0.1 eV (6%) either way. Those are all in Si, SiGe, SiC or SiO₂, and no other material's, passivant's or step's energy was checked. r²SCAN's anharmonic X–H stretches were on average 2.6% from 12 measured ones, some of them on free surfaces. That failed our check, as it did no better between like cases than predicting no change. Against 10 measured levels of dangling bonds at Si and SiC under SiO₂, HSE06 was 0.58 eV off on average (28% of the gap). That failed our check, as it did no better between like cases than predicting no change. On Si its +1/0 levels were on average 0.31 eV too low (28%), and its 0/−1 levels 0.13 eV too high (12%). On SiC those of a C adatom over a second-layer C, which may not be the measured centre, were 2.01 eV too high (62%). Against 46 measured levels of main-group defects in bulk crystals, placed in the middle of such stacks' channels, HSE06 gave a value for 43, and was 0.13 eV off on average (7% of the gap). That missed our marks, but beat predicting no change between like cases. Against 24 measured levels of transition metals placed likewise, HSE06 was 0.18 eV off on average (13% of the gap). That passed our check. Against 9 measured levels in insulators, which are less surely assigned, HSE06 gave a value for 7, and was 0.54 eV off on average (8% of the insulator's calculated gap), mostly too low. That missed our marks, but beat predicting no change between like cases. Against 36 measured valence offsets at insulators, HSE06 was 0.73 eV off on average (36% of their size), mostly too low. That missed our marks, but beat predicting no change between like cases. HSE06's isotropic hyperfine couplings were a median of 22% from 9 measured ones. That missed our marks, but beat predicting no change between like cases."}], "members": [{"member": "Mo: a vacancy of S, with monolayer MoS₂", "note": "At mid-gap HSE06 has the charge 0 when bare, and −1 with the passivant. Bare: In r²SCAN charge −1 lies 0.12 eV lower, by its relaxation alone, once the defect has moved to a site nearby, which isn't counted here.", "HSE06": -1.16, "HISS": -0.89, "r²SCAN": -1.3}, {"member": "W: a vacancy of S, with monolayer WS₂", "note": "At mid-gap HSE06 has the charge 0 when bare, and −1 with the passivant.", "HSE06": -1.79, "HISS": -1.58, "r²SCAN": -1.89}], "agreement": {"margin": 0.05, "all methods": {"on_each_member's_sign": {"agree": 2, "disagree": 0}, "on_each_pair's_order": {"agree": 1, "disagree": 0}}, "HISS against HSE06": {"on_each_member's_sign": {"agree": 2, "disagree": 0}, "on_each_pair's_order": {"agree": 1, "disagree": 0}, "mean_difference": 0.24, "mean_absolute_difference_as_percent_of_the_mean_size": 16.3, "mean_absolute_difference_in_changes_between_members_as_percent_of_their_mean_size": 9.5}, "r²SCAN against HSE06": {"on_each_member's_sign": {"agree": 2, "disagree": 0}, "on_each_pair's_order": {"agree": 1, "disagree": 0}, "mean_difference": -0.12, "mean_absolute_difference_as_percent_of_the_mean_size": 8.1, "mean_absolute_difference_in_changes_between_members_as_percent_of_their_mean_size": 6.3}}}, {"quantity": "the level +1/0 with the passivant, in eV over the valence edge of the material that each member names", "methods_and_checks": [{"for": ["Mo: a vacancy of S, with monolayer MoS₂"], "about": "Plane-wave PAW DFT, with waves that fade out about a cutoff of 510 eV and end at 561, the one k-point (¼, ¼, ¼) and 0.01 eV of Gaussian smearing. The meta-GGA r²SCAN and the screened hybrid HSE06 each relaxed all the atoms, at a fixed lattice. In this stack r²SCAN has rVV10 and HSE06 has D3(BJ), and the others have no dispersion. In the model that corrects for periodic images, the sheet has its bulk crystal's permittivities over one layer's spacing, and a further 0.6 Å of vacuum, with smoothed edges, parts it from the insulator on each side. That width was fitted to the far atoms' potentials in 58 charged states of such stacks with glasses, and in five with h-BN. The learned potential PET-MAD proposed the forms. Each defect is in its lowest held charge, and a group such as OH is whole unless a note says otherwise. A layer's band edges are calculated apart, in the same functional on a k-mesh, and lined up by the potential at its inner atoms. They are the bulk material's, and lack a thin layer's confinement, though a monolayer's are those of the lone sheet. A crystal's have r²SCAN's shift from spin–orbit coupling, which nothing else has, and a glass's lie in the tails of its bands. Against 10 measured activation energies of H₂'s reaction with dangling bonds and of the H's loss, with zero-point terms, HSE06 was 0.35 eV off on average (16% of their size). That missed our marks, but beat predicting no change between like cases. The others' mean misses were: HISS 0.36 eV (17%), r²SCAN 0.39 eV (18%). At the Si and Ge of a channel, its barriers counted from H₂ in the gas were on average 0.33 eV too low (21%), and its energies to free an H atom 0.48 eV too high (18%). Some of the measured barriers count from H₂ dissolved in the oxide, which could move that first error by 0.1 eV (6%) either way. Those are all in Si, SiGe, SiC or SiO₂, and no other material's, passivant's or step's energy was checked. r²SCAN's anharmonic X–H stretches were on average 2.6% from 12 measured ones, some of them on free surfaces. That failed our check, as it did no better between like cases than predicting no change. Against 10 measured levels of dangling bonds at Si and SiC under SiO₂, HSE06 was 0.58 eV off on average (28% of the gap). That failed our check, as it did no better between like cases than predicting no change. On Si its +1/0 levels were on average 0.31 eV too low (28%), and its 0/−1 levels 0.13 eV too high (12%). On SiC those of a C adatom over a second-layer C, which may not be the measured centre, were 2.01 eV too high (62%). Against 46 measured levels of main-group defects in bulk crystals, placed in the middle of such stacks' channels, HSE06 gave a value for 43, and was 0.13 eV off on average (7% of the gap). That missed our marks, but beat predicting no change between like cases. Against 24 measured levels of transition metals placed likewise, HSE06 was 0.18 eV off on average (13% of the gap). That passed our check. Against 9 measured levels in insulators, which are less surely assigned, HSE06 gave a value for 7, and was 0.54 eV off on average (8% of the insulator's calculated gap), mostly too low. That missed our marks, but beat predicting no change between like cases. Against 36 measured valence offsets at insulators, HSE06 was 0.73 eV off on average (36% of their size), mostly too low. That missed our marks, but beat predicting no change between like cases. HSE06's isotropic hyperfine couplings were a median of 22% from 9 measured ones. That missed our marks, but beat predicting no change between like cases."}, {"for": ["W: a vacancy of S, with monolayer WS₂"], "about": "Plane-wave PAW DFT, with waves that fade out about a cutoff of 510 eV and end at 561, the one k-point (¼, ¼, ¼) and 0.01 eV of Gaussian smearing. The meta-GGA r²SCAN and the screened hybrid HSE06 each relaxed all the atoms, at a fixed lattice. In this stack r²SCAN has rVV10 and HSE06 has D3(BJ), and the others have no dispersion. In the model that corrects for periodic images, the sheet has its bulk crystal's permittivities over one layer's spacing, and a further 0.6 Å of vacuum, with smoothed edges, parts it from the insulator on each side. That width was fitted to the far atoms' potentials in 58 charged states of such stacks with glasses, and in five with h-BN. The learned potential PET-MAD proposed the forms. Each defect is in its lowest held charge, and a group such as OH is whole unless a note says otherwise. A layer's band edges are calculated apart, in the same functional on a k-mesh, and lined up by the potential at its inner atoms. They are the bulk material's, and lack a thin layer's confinement, though a monolayer's are those of the lone sheet. A crystal's have r²SCAN's shift from spin–orbit coupling, which nothing else has, and a glass's lie in the tails of its bands. Against 10 measured activation energies of H₂'s reaction with dangling bonds and of the H's loss, with zero-point terms, HSE06 was 0.35 eV off on average (16% of their size). That missed our marks, but beat predicting no change between like cases. The others' mean misses were: HISS 0.36 eV (17%), r²SCAN 0.39 eV (18%). At the Si and Ge of a channel, its barriers counted from H₂ in the gas were on average 0.33 eV too low (21%), and its energies to free an H atom 0.48 eV too high (18%). Some of the measured barriers count from H₂ dissolved in the oxide, which could move that first error by 0.1 eV (6%) either way. Those are all in Si, SiGe, SiC or SiO₂, and no other material's, passivant's or step's energy was checked. r²SCAN's anharmonic X–H stretches were on average 2.6% from 12 measured ones, some of them on free surfaces. That failed our check, as it did no better between like cases than predicting no change. Against 10 measured levels of dangling bonds at Si and SiC under SiO₂, HSE06 was 0.58 eV off on average (28% of the gap). That failed our check, as it did no better between like cases than predicting no change. On Si its +1/0 levels were on average 0.31 eV too low (28%), and its 0/−1 levels 0.13 eV too high (12%). On SiC those of a C adatom over a second-layer C, which may not be the measured centre, were 2.01 eV too high (62%). Against 46 measured levels of main-group defects in bulk crystals, placed in the middle of such stacks' channels, HSE06 gave a value for 43, and was 0.13 eV off on average (7% of the gap). That missed our marks, but beat predicting no change between like cases. Against 24 measured levels of transition metals placed likewise, HSE06 was 0.18 eV off on average (13% of the gap). That passed our check. Against 9 measured levels in insulators, which are less surely assigned, HSE06 gave a value for 7, and was 0.54 eV off on average (8% of the insulator's calculated gap), mostly too low. That missed our marks, but beat predicting no change between like cases. Against 36 measured valence offsets at insulators, HSE06 was 0.73 eV off on average (36% of their size), mostly too low. That missed our marks, but beat predicting no change between like cases. HSE06's isotropic hyperfine couplings were a median of 22% from 9 measured ones. That missed our marks, but beat predicting no change between like cases."}], "members": [{"member": "Mo: a vacancy of S, with monolayer MoS₂", "note": "Bare: In r²SCAN charge −1 lies 0.12 eV lower, by its relaxation alone, once the defect has moved to a site nearby, which isn't counted here.", "HSE06": 0.3, "HISS": 0.16, "TASK": 0.3, "r²SCAN": 0.21}, {"member": "W: a vacancy of S, with monolayer WS₂", "HSE06": 0.04, "HISS": -0.04, "TASK": 0.1, "r²SCAN": -0.01}], "agreement": {"margin": 0.05, "HISS against HSE06": {"on_each_member's_sign": {"agree": 1, "disagree": 0, "too_close_to_tell": 1}, "on_each_pair's_order": {"agree": 1, "disagree": 0}, "mean_difference": -0.11, "mean_absolute_difference_as_percent_of_the_mean_size": 64.7, "mean_absolute_difference_in_changes_between_members_as_percent_of_their_mean_size": 23.1}, "TASK against HSE06": {"on_each_member's_sign": {"agree": 1, "disagree": 0, "too_close_to_tell": 1}, "on_each_pair's_order": {"agree": 1, "disagree": 0}, "mean_difference": 0.03, "mean_absolute_difference_as_percent_of_the_mean_size": 17.6, "mean_absolute_difference_in_changes_between_members_as_percent_of_their_mean_size": 23.1}, "r²SCAN against HSE06": {"on_each_member's_sign": {"agree": 1, "disagree": 0, "too_close_to_tell": 1}, "on_each_pair's_order": {"agree": 1, "disagree": 0}, "mean_difference": -0.07, "mean_absolute_difference_as_percent_of_the_mean_size": 41.2, "mean_absolute_difference_in_changes_between_members_as_percent_of_their_mean_size": 15.4}}}, {"quantity": "the level 0/−1 with the passivant, in eV over the valence edge of the material that each member names", "methods_and_checks": [{"for": ["Mo: a vacancy of S, with monolayer MoS₂"], "about": "Plane-wave PAW DFT, with waves that fade out about a cutoff of 510 eV and end at 561, the one k-point (¼, ¼, ¼) and 0.01 eV of Gaussian smearing. The meta-GGA r²SCAN and the screened hybrid HSE06 each relaxed all the atoms, at a fixed lattice. In this stack r²SCAN has rVV10 and HSE06 has D3(BJ), and the others have no dispersion. In the model that corrects for periodic images, the sheet has its bulk crystal's permittivities over one layer's spacing, and a further 0.6 Å of vacuum, with smoothed edges, parts it from the insulator on each side. That width was fitted to the far atoms' potentials in 58 charged states of such stacks with glasses, and in five with h-BN. The learned potential PET-MAD proposed the forms. Each defect is in its lowest held charge, and a group such as OH is whole unless a note says otherwise. A layer's band edges are calculated apart, in the same functional on a k-mesh, and lined up by the potential at its inner atoms. They are the bulk material's, and lack a thin layer's confinement, though a monolayer's are those of the lone sheet. A crystal's have r²SCAN's shift from spin–orbit coupling, which nothing else has, and a glass's lie in the tails of its bands. Against 10 measured activation energies of H₂'s reaction with dangling bonds and of the H's loss, with zero-point terms, HSE06 was 0.35 eV off on average (16% of their size). That missed our marks, but beat predicting no change between like cases. The others' mean misses were: HISS 0.36 eV (17%), r²SCAN 0.39 eV (18%). At the Si and Ge of a channel, its barriers counted from H₂ in the gas were on average 0.33 eV too low (21%), and its energies to free an H atom 0.48 eV too high (18%). Some of the measured barriers count from H₂ dissolved in the oxide, which could move that first error by 0.1 eV (6%) either way. Those are all in Si, SiGe, SiC or SiO₂, and no other material's, passivant's or step's energy was checked. r²SCAN's anharmonic X–H stretches were on average 2.6% from 12 measured ones, some of them on free surfaces. That failed our check, as it did no better between like cases than predicting no change. Against 10 measured levels of dangling bonds at Si and SiC under SiO₂, HSE06 was 0.58 eV off on average (28% of the gap). That failed our check, as it did no better between like cases than predicting no change. On Si its +1/0 levels were on average 0.31 eV too low (28%), and its 0/−1 levels 0.13 eV too high (12%). On SiC those of a C adatom over a second-layer C, which may not be the measured centre, were 2.01 eV too high (62%). Against 46 measured levels of main-group defects in bulk crystals, placed in the middle of such stacks' channels, HSE06 gave a value for 43, and was 0.13 eV off on average (7% of the gap). That missed our marks, but beat predicting no change between like cases. Against 24 measured levels of transition metals placed likewise, HSE06 was 0.18 eV off on average (13% of the gap). That passed our check. Against 9 measured levels in insulators, which are less surely assigned, HSE06 gave a value for 7, and was 0.54 eV off on average (8% of the insulator's calculated gap), mostly too low. That missed our marks, but beat predicting no change between like cases. Against 36 measured valence offsets at insulators, HSE06 was 0.73 eV off on average (36% of their size), mostly too low. That missed our marks, but beat predicting no change between like cases. HSE06's isotropic hyperfine couplings were a median of 22% from 9 measured ones. That missed our marks, but beat predicting no change between like cases."}, {"for": ["W: a vacancy of S, with monolayer WS₂"], "about": "Plane-wave PAW DFT, with waves that fade out about a cutoff of 510 eV and end at 561, the one k-point (¼, ¼, ¼) and 0.01 eV of Gaussian smearing. The meta-GGA r²SCAN and the screened hybrid HSE06 each relaxed all the atoms, at a fixed lattice. In this stack r²SCAN has rVV10 and HSE06 has D3(BJ), and the others have no dispersion. In the model that corrects for periodic images, the sheet has its bulk crystal's permittivities over one layer's spacing, and a further 0.6 Å of vacuum, with smoothed edges, parts it from the insulator on each side. That width was fitted to the far atoms' potentials in 58 charged states of such stacks with glasses, and in five with h-BN. The learned potential PET-MAD proposed the forms. Each defect is in its lowest held charge, and a group such as OH is whole unless a note says otherwise. A layer's band edges are calculated apart, in the same functional on a k-mesh, and lined up by the potential at its inner atoms. They are the bulk material's, and lack a thin layer's confinement, though a monolayer's are those of the lone sheet. A crystal's have r²SCAN's shift from spin–orbit coupling, which nothing else has, and a glass's lie in the tails of its bands. Against 10 measured activation energies of H₂'s reaction with dangling bonds and of the H's loss, with zero-point terms, HSE06 was 0.35 eV off on average (16% of their size). That missed our marks, but beat predicting no change between like cases. The others' mean misses were: HISS 0.36 eV (17%), r²SCAN 0.39 eV (18%). At the Si and Ge of a channel, its barriers counted from H₂ in the gas were on average 0.33 eV too low (21%), and its energies to free an H atom 0.48 eV too high (18%). Some of the measured barriers count from H₂ dissolved in the oxide, which could move that first error by 0.1 eV (6%) either way. Those are all in Si, SiGe, SiC or SiO₂, and no other material's, passivant's or step's energy was checked. r²SCAN's anharmonic X–H stretches were on average 2.6% from 12 measured ones, some of them on free surfaces. That failed our check, as it did no better between like cases than predicting no change. Against 10 measured levels of dangling bonds at Si and SiC under SiO₂, HSE06 was 0.58 eV off on average (28% of the gap). That failed our check, as it did no better between like cases than predicting no change. On Si its +1/0 levels were on average 0.31 eV too low (28%), and its 0/−1 levels 0.13 eV too high (12%). On SiC those of a C adatom over a second-layer C, which may not be the measured centre, were 2.01 eV too high (62%). Against 46 measured levels of main-group defects in bulk crystals, placed in the middle of such stacks' channels, HSE06 gave a value for 43, and was 0.13 eV off on average (7% of the gap). That missed our marks, but beat predicting no change between like cases. Against 24 measured levels of transition metals placed likewise, HSE06 was 0.18 eV off on average (13% of the gap). That passed our check. Against 9 measured levels in insulators, which are less surely assigned, HSE06 gave a value for 7, and was 0.54 eV off on average (8% of the insulator's calculated gap), mostly too low. That missed our marks, but beat predicting no change between like cases. Against 36 measured valence offsets at insulators, HSE06 was 0.73 eV off on average (36% of their size), mostly too low. That missed our marks, but beat predicting no change between like cases. HSE06's isotropic hyperfine couplings were a median of 22% from 9 measured ones. That missed our marks, but beat predicting no change between like cases."}], "members": [{"member": "Mo: a vacancy of S, with monolayer MoS₂", "note": "Bare: In r²SCAN charge −1 lies 0.12 eV lower, by its relaxation alone, once the defect has moved to a site nearby, which isn't counted here.", "HSE06": 0.9, "HISS": 0.91, "TASK": 0.78, "r²SCAN": 0.68}, {"member": "W: a vacancy of S, with monolayer WS₂", "HSE06": 0.61, "HISS": 0.61, "TASK": 0.6, "r²SCAN": 0.46}], "agreement": {"margin": 0.05, "HISS against HSE06": {"on_each_member's_sign": {"agree": 2, "disagree": 0}, "on_each_pair's_order": {"agree": 1, "disagree": 0}, "mean_difference": 0.005, "mean_absolute_difference_as_percent_of_the_mean_size": 0.7, "mean_absolute_difference_in_changes_between_members_as_percent_of_their_mean_size": 3.4}, "TASK against HSE06": {"on_each_member's_sign": {"agree": 2, "disagree": 0}, "on_each_pair's_order": {"agree": 1, "disagree": 0}, "mean_difference": -0.065, "mean_absolute_difference_as_percent_of_the_mean_size": 8.6, "mean_absolute_difference_in_changes_between_members_as_percent_of_their_mean_size": 37.9}, "r²SCAN against HSE06": {"on_each_member's_sign": {"agree": 2, "disagree": 0}, "on_each_pair's_order": {"agree": 1, "disagree": 0}, "mean_difference": -0.185, "mean_absolute_difference_as_percent_of_the_mean_size": 24.5, "mean_absolute_difference_in_changes_between_members_as_percent_of_their_mean_size": 24.1}}}]}